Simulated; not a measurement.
{"formula": "Th2FeB10", "space_group": "Pbam", "property": "surface energy and work function", "of": {"face": "(2 0 1)", "termination": "2 B, with B at 0.09 Å beneath it as cut"}, "method": {"name": "r²SCAN on a slab", "program": "dft", "known_error": "In our r²SCAN tests, work functions were 0.2 eV too low on average and up to 0.7 (37 faces of 16 crystals), and five elements' mean surface energies within 21% of measurement; compounds' are untested."}, "notes": ["The slab has no spin, so any moment that Fe would take up at the face is left out.", "The surface stress is rough: in our test on one face of a metal, it went from 0.8 to 1.9 N/m with the mesh and the thickness.", "The cut breaks 35.3 Th–B (2.86 to 3.08 Å), 14.1 B–B (1.76 to 1.77 Å), 7.1 Fe–B (2.12 to 2.14 Å), 3.5 Th–Fe (3.03 Å) and 3.5 Th–Th (3.77 to 3.89 Å) bonds per nm², for the two new faces together.", "The slab is bare and stoichiometric. A learned potential (PET-OMat) chose its cut and starting positions, from which r²SCAN relaxed it. A reconstruction may have been missed, and no other thickness was tried.", "The values leave out spin–orbit coupling."], "values": {"surface_energy_J_per_m2": 1.98, "work_function_eV": 3.8, "tensile_surface_stress_averaged_over_directions_N_per_m": 1.7, "outer_atoms_move_out_from_slab_middle_A": {"B": -0.15}}, "structure": {"cell": {"a": 5.625, "b": 11.232, "c": 4.18}, "sites": [["Th", "4g", 0.2108, 0.3695, 0], ["Fe", "2b", 0, 0, 0.5], ["B", "4h", 0.0391, 0.1873, 0.5], ["B", "4h", 0.1274, 0.5399, 0.5], ["B", "4h", 0.1485, 0.6969, 0.5], ["B", "8i", 0.2045, 0.1135, 0.2009]], "relaxed_in": "r²SCAN", "starting_structure": "a measured one from the Crystallography Open Database", "slab": {"atoms": 130, "thickness_A": 11.7, "surface_cell": {"a": 10.08, "b": 11.23, "gamma": 90.0}}}, "ground_state": {"method": "r²SCAN", "program": "dft", "energy_above_hull_meV_per_atom": 0, "magnetic_order": "none"}, "run_times": {"this_property": ["The learned potential PET-OMat, first guess at the structure, which DFT may not use (26 atoms): 11 s on 4 vCPUs (AMD EPYC).", "The learned potential PET-OMat, screening and relaxations of candidate slabs, 4 runs: from 54 s (at most 112 atoms, 1 face) to 4.8 min (at most 112 atoms, 12 faces) on 16 vCPUs, summing to 11 min.", "r²SCAN relaxation in a fixed cell, 4 runs (cell with vacuum): from 35 s (26 atoms, 63 k-points, 6 steps) to 5.7 min (104 atoms, 20 k-points, 7 steps) on 16 vCPUs (Intel Xeon), summing to 11 min.", "r²SCAN single point, 8 runs: from 21 s (26 atoms, 780 k-points) to 6.4 min (104 atoms, 35 k-points, cell with vacuum) on 16 vCPUs, summing to 13 min.", "Together these used 9.5 vCPU-hours.", "These runs were for 4 cuts of its faces together."]}}